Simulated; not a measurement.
{"formula": "NdCo12B6", "space_group": "R-3m", "property": "relaxed structure and formation energy", "method": {"name": "r²SCAN", "program": "our DFT code", "known_error": "On magnetic metals in our tests, it missed measured formation enthalpies by 0.08 eV per atom and volumes by 2% on average. Its competing phases and elements may have used one too. Put on one zero, their energies agreed within 0.13 meV per atom in nine of ten, but about one magnetic run in fifty ended in another state."}, "notes": ["A learned potential took the relaxation's first steps, and DFT finished it. No distortion of lower symmetry was looked for, except any that an order of spins or orbitals brings, so the crystal may be unstable against one.", "The hull is built from a list of measured and predicted phases of these elements, in the same method. Most of those were relaxed by a learned potential and then loosely by DFT, which in a few left the potential's cell as it was.", "The states at the Fermi level are averaged over about 0.1 eV.", "A label such as Co1 counts that element's sites, in the structure's order.", "The formation energy is relative to double hcp Nd, ferromagnetic fcc Co (lower in r²SCAN than its usual form) and α-rhombohedral B.", "Our list of phases has no other structure of this formula, so none was compared.", "Nd is calculated as trivalent, with its 4f electrons held in the core, so their moment and levels are left out. Its PAW file is pslibrary's, regenerated with an added f projector that was set by agreement with VASP.", "Holding 4f in the core leaves false steps in formation energy from one lanthanide to the next. The energy above the hull mostly cancels these steps. r²SCAN puts the magnetic metals Cr, Fe and Co too low in energy beside many of their compounds, so one that has been made can seem unstable, most of all where that element is among its competing phases. In our tests, the formation energies of CoSb, Co₂P, Zr₂Co, HfCo₂, FeGe, FeSi and Cr₃Si lay about 0.1 to 0.2 eV per atom above measured ones, but those of Pt's alloys with Cr or Fe (CrPt₃, FePt, FePt₃ and Fe₃Pt) lay about as far below. A frozen 4f shell overstates the lanthanides' contraction.", "r²SCAN can give a metal moments that are too large, or that the real one lacks, and can choose the wrong order."], "values": {"formation_energy_eV_per_atom": -0.245, "energy_above_hull_meV_per_atom": 0, "band_gap_eV": 0.0, "states_at_fermi_level_per_eV_per_atom": 0.55, "unenhanced_sommerfeld_coefficient_mJ_per_K2_per_mol_of_atoms": 1.3, "density_g_per_cm3": 8.1, "volume_Å3_per_atom": 9.89, "magnetic_order_without_4f_moments": "ferromagnetic", "kind_of_order_is_decided_in_this_method": true, "net_moment_without_4f_moments_μB_per_formula_unit": 9.6, "dimensions_of_bonding": 3, "is_polar": false, "nearest_neighbours_Å": {"Co–B": 2.02, "Nd–B": 3.03}, "neighbours": {"Nd": "6 B at 3.03 Å and 18 Co (6 at 3.11 and 12 at 3.23 Å) [6 more B at 3.68 Å]", "Co1": "4 B (2 at 2.02 and 2 at 2.03 Å), 7 Co (4 at 2.47, 1 at 2.51 and 2 at 2.52 Å) and 2 Nd at 3.23 Å", "Co2": "3 B (1 at 2.08 and 2 at 2.10 Å), 9 Co at 2.44 to 2.57 Å and 1 Nd at 3.11 Å", "B": "7 Co at 2.02 to 2.10 Å and 1 Nd at 3.03 Å [BCo₇Nd square antiprism]"}, "lowest_mixture_of_other_formulas": [{"formula": "NdCo4B4", "space_group": "P4_2/n", "share_of_atoms": 0.474, "formation_energy_eV_per_atom": -0.387, "structure_is_from": "the Materials Project"}, {"formula": "Co", "share_of_atoms": 0.316}, {"formula": "CoB", "space_group": "Pnma", "share_of_atoms": 0.21, "formation_energy_eV_per_atom": -0.287, "structure_is_from": "the Materials Project"}], "energy_above_that_mixture_meV_per_atom": -2}, "structure": {"cell": {"a": 9.386, "c": 7.391}, "sites": [["Nd", "3a", 0, 0, 0], ["Co", "18g", 0.3666, 0, 0.5], ["Co", "18h", 0.0914, 0.9086, 0.3694], ["B", "18h", 0.1479, 0.8521, 0.6227]], "relaxed_in": "r²SCAN", "before_relaxation": {"source": "a calculated one from the Materials Project", "space_group": "R-3m", "cell": {"a": 9.387, "c": 7.383}, "sites": [["Nd", "3a", 0, 0, 0], ["Co", "18g", 0.3665, 0, 0.5], ["Co", "18h", 0.0914, 0.9086, 0.3691], ["B", "18h", 0.1479, 0.8521, 0.6223]]}}, "notes_on_the_results": {"notes": ["The relaxed crystal is itself among the listed phases, one from the Materials Project, and the Materials Project or the COD lists a sample in its space group."]}, "run_times": {"relaxation_and_ground_state": ["The learned potential PET-OMat, first guess at the structure, which DFT may not use (19 atoms): 7 s on 4 vCPUs (AMD EPYC).", "Our DFT code, r²SCAN single point, 2 runs (19 atoms): 19 s (275 k-points, light settings) and 22 s (4×4×4 k-mesh, spin-polarised) on 4 vCPUs (AMD EPYC).", "Our DFT code, r²SCAN single point, 14 runs (spin-polarised): from 11 s (19 atoms, 275 k-points, light settings) to 6.4 min (76 atoms, 256 k-points) on 16 vCPUs, summing to 18 min.", "Our DFT code, r²SCAN relaxation, 4 runs (spin-polarised): from 24 s (19 atoms, 208 k-points, 5 steps) to 4.5 min (76 atoms, 60 k-points, 6 steps) on 16 vCPUs (AMD EPYC), summing to 7.4 min.", "Our DFT code, r²SCAN single point, 3 runs (spin-polarised, light settings): from 83 s (19 atoms, 275 k-points) to 5.3 min (38 atoms, 216 k-points) on 16 vCPUs (AMD EPYC), summing to 8.8 min.", "Our DFT code, r²SCAN single point, 4 runs (spin-polarised, light settings): from 3.7 min (19 atoms, 275 k-points) to 56 min (76 atoms, 128 k-points) on 32 vCPUs, summing to 69 min.", "Our DFT code, r²SCAN single point, with its SCF unconverged (76 atoms, 128 k-points, spin-polarised, light settings): 35 min on 16 vCPUs (AMD EPYC).", "Our DFT code, r²SCAN relaxation, with its SCF unconverged (38 atoms, 120 k-points, spin-polarised): 9.9 min on 16 vCPUs (AMD EPYC).", "Our DFT code, r²SCAN relaxation (38 atoms, 120 k-points, spin-polarised, 18 steps): 4.1 h on 32 vCPUs (Intel Xeon).", "Our DFT code, r²SCAN single point with band energies (19 atoms, 1,024 k-points, bands at 164 k-points, spin-polarised): 56 s on 16 vCPUs (AMD EPYC).", "Together these used 189 vCPU-hours."]}}